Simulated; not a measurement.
{"formula": "LaMo6Se4S4", "space_group": "P1", "property": "Bader charges", "method": {"name": "r²SCAN, with Bader's analysis of the density", "program": "our DFT code", "known_error": "In our tests on over 100 crystals, our DFT code's and VASP's mean charges of an element differed by 0.01 e in the median, and by about 0.3 e at most, in perchlorates, where our DFT code's match a calculation with all the electrons."}, "notes": ["Sites are numbered by element in the order of the structure's list, and are given only where an element's atoms differ by 0.05 e or more.", "A Bader charge is not an oxidation state: in a salt it's usually smaller, and in an alloy it also counts how the atoms share the space.", "Our own script averages the atoms' charges, and gives any maximum of the density on a bond between two like atoms of a non-metal or metalloid to those atoms.", "Electrons between the atoms, as in an electride, count as an atom's unless the density has a maximum there."], "values": {"mean_charges_e": {"La": 1.94, "Mo": 0.9, "Se": -0.86, "S": -0.98}, "charges_of_unlike_sites_e": {"S1": -1.02, "S2": -0.94, "S3": -1.01, "S4": -0.94}, "mean_basin_volumes_Å3": {"La": 21.9, "Mo": 13.7, "Se": 26.1, "S": 23.2}}, "structure": {"cell": {"a": 6.68, "b": 6.694, "c": 6.743, "alpha": 90.34, "beta": 90.87, "gamma": 90.66}, "sites": [["La", "1a", 0, 0, 0], ["Mo", "1a", 0.2465, 0.5389, 0.577], ["Mo", "1a", 0.426, 0.2179, 0.441], ["Mo", "1a", 0.4502, 0.5598, 0.2389], ["Mo", "1a", 0.5684, 0.4029, 0.7585], ["Mo", "1a", 0.594, 0.7501, 0.5556], ["Mo", "1a", 0.7749, 0.4232, 0.4207], ["Se", "1a", 0.2551, 0.86, 0.3725], ["Se", "1a", 0.3908, 0.7375, 0.8774], ["Se", "1a", 0.6268, 0.2282, 0.1187], ["Se", "1a", 0.8938, 0.6112, 0.7531], ["S", "1a", 0.1351, 0.3591, 0.2638], ["S", "1a", 0.2513, 0.2265, 0.7492], ["S", "1a", 0.7443, 0.114, 0.6189], ["S", "1a", 0.7688, 0.7362, 0.2478]], "relaxed_in": "r²SCAN", "starting_structure": "a calculated one from the Materials Project"}, "ground_state": {"method": "r²SCAN", "program": "our DFT code", "energy_above_hull_meV_per_atom": 6, "magnetic_order": "none"}, "notes_on_the_results": {"notes": ["The remaining notes are on the crystal's structure and ground state.", "The ground state's Fermi level lies about 0.2 eV below a gap of about 1.0 eV, with 1 hole between them for every 15 atoms."]}, "run_times": {"this_property": ["Our DFT code, r²SCAN single point with Bader charges (15 atoms, 320 k-points): 72 s on 16 vCPUs (AMD EPYC)."]}}